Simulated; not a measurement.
{"formula": "C36H30Ge2O2", "space_group": "P-1", "property": "spin–orbit splittings at the band edges", "method": {"name": "r²SCAN with spin–orbit coupling", "program": "dft", "known_error": "In our tests on 11 semiconductors with no atom heavier than tellurium, r²SCAN's split-off energies were typically 5% under the measured ones (in Carrier and Wei, arXiv:cond-mat/0403409), while its gaps are usually too narrow, and its spin splittings have had only one test against measurement (Sakano et al., arXiv:1205.3005)."}, "notes": ["The bands, and so the gap, were made self-consistent with spin–orbit coupling, with no atom moved.", "The crystal has an inversion, which with time reversal keeps every level twofold, so no band's spins are split.", "Coordinates of k are in the reciprocal axes of the conventional cell.", "The remaining notes are on the crystal's structure and ground state.", "In a crystal of molecules, the gap in r²SCAN+rVV10 was typically 35 to 45% narrower than by G₀W₀ in our tests."], "values": {"r²SCAN_gap_without_the_coupling_eV": 3.67, "r²SCAN_gap_with_the_coupling_eV": 3.67, "valence_top_at": "zone-boundary point k = (0.5, 0, −0.5)", "conduction_bottom_at": "near k = (0.13, 0.58, 0.21)", "valence_spin_splitting_meV": 0, "valence_spin_splitting_coefficient_α_eV_Å": 0, "conduction_spin_splitting_meV": 0, "conduction_spin_splitting_coefficient_α_eV_Å": 0}, "structure": {"cell": {"a": 8.47, "b": 9.434, "c": 11.097, "alpha": 65.43, "beta": 88.66, "gamma": 66.56}, "sites": [["Ge", "2i", 0.1739, 0.3679, 0.183], ["H", "2i", 0.0433, 0.2542, 0.8881], ["H", "2i", 0.043, 0.4496, 0.4127], ["H", "2i", 0.0251, 0.9718, 0.1243], ["H", "2i", 0.0467, 0.8204, 0.789], ["H", "2i", 0.1593, 0.6237, 0.4323], ["H", "2i", 0.1902, 0.251, 0.7003], ["H", "2i", 0.2422, 0.8981, 0.632], ["H", "2i", 0.3003, 0.7957, 0.4545], ["H", "2i", 0.2802, 0.0035, 0.9277], ["H", "2i", 0.3296, 0.9082, 0.1972], ["H", "2i", 0.3565, 0.0299, 0.4236], ["H", "2i", 0.3731, 0.2338, 0.5248], ["H", "2i", 0.453, 0.2597, 0.0216], ["H", "2i", 0.4341, 0.3845, 0.7375], ["H", "2i", 0.4975, 0.3904, 0.2518], ["C", "2i", 0.0121, 0.3192, 0.3016], ["C", "2i", 0.0204, 0.6258, 0.5977], ["C", "2i", 0.0698, 0.7781, 0.7103], ["C", "2i", 0.0897, 0.7172, 0.1458], ["C", "2i", 0.1286, 0.8443, 0.152], ["C", "2i", 0.1334, 0.6664, 0.5106], ["C", "2i", 0.1812, 0.8205, 0.6226], ["C", "2i", 0.2133, 0.764, 0.5231], ["C", "2i", 0.222, 0.5522, 0.1818], ["C", "2i", 0.2997, 0.8084, 0.1934], ["C", "2i", 0.3085, 0.1353, 0.7225], ["C", "2i", 0.3585, 0.9966, 0.8499], ["C", "2i", 0.386, 0.1634, 0.2197], ["C", "2i", 0.3931, 0.5174, 0.2239], ["C", "2i", 0.4323, 0.6446, 0.2297], ["C", "2i", 0.4108, 0.1254, 0.6239], ["C", "2i", 0.437, 0.0233, 0.3469], ["C", "2i", 0.49, 0.1525, 0.1213], ["O", "2i", 0.0806, 0.4202, 0.0163]], "relaxed_in": "r²SCAN+rVV10", "starting_structure": "a measured one from the Crystallography Open Database"}, "ground_state": {"method": "r²SCAN+rVV10", "program": "dft", "energy_above_hull_meV_per_atom": 232, "magnetic_order": "none"}, "notes_on_the_results": {"notes": ["Without the coupling, neither edge is a threefold level that lies clear of the other bands, so no split-off energy is given."]}, "run_times": {"this_property": ["r²SCAN single point, 2 runs (70 atoms): 20 s (18 k-points) and 37 s (60 k-points) on 16 vCPUs (Intel Xeon).", "r²SCAN single point with band energies, 2 runs (70 atoms, 18 k-points): 12 s (bands at 23 k-points) and 17 s (bands at 70 k-points) on 16 vCPUs (AMD EPYC).", "r²SCAN+SOC single point with band energies (70 atoms, 18 k-points, with a search for the band edges over many further k-points): 28 s on 16 vCPUs (AMD EPYC).", "Together these used 30 vCPU-minutes."]}}